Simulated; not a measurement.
{"formula": "ErICl2", "space_group": "C2/m", "property": "refractive index and optical absorption", "method": {"name": "r²SCAN+rVV10 by independent particles, moved to HSE06's gap, without excitons, local fields, phonons or spin–orbit coupling", "program": "our DFT code", "known_error": "We have no test with 4f electrons held in the core, and in our tests on 54 other crystals with direct gaps over 1.2 eV, it missed the refractive index measured below the gap by 3% on average."}, "notes": ["Local fields would lower the index and the absorption most for light polarised perpendicular to its layers. In our tests on four layered semiconductors, that index less the one within the layers was 0.2 to 0.6 too high, so a large birefringence may be half the real one, and a small one many times too small or of the wrong sign. If p, d or f levels of I form a band edge, spin–orbit coupling mixes them, which can brighten a weak or forbidden transition, though not one that parity forbids, and can shrink the spread between polarisations. The 4f electrons of Er are held in the core, so every transition from or to them is missing, and the real crystal can absorb light below these onsets.", "The onsets rest on HSE06's gap, which is too narrow in such halides, and leave out excitons, which lower a real edge and so take back part of that error. In our tests on five, that gap lay from 1.5 eV under the measured edge of absorption to 0.3 above it.", "Coordinates of k are in the reciprocal axes of the conventional cell.", "The remaining notes are on the crystal's structure and ground state.", "Er is calculated as trivalent, with its 4f electrons held in the core, so their moment and levels are left out. Its PAW file is pslibrary's, regenerated with an added f projector that was set by agreement with VASP.", "The gap in r²SCAN+rVV10 is usually too narrow, but the 4f levels that are left out, above all Pr's and Tb's, can really lie inside a wide gap, and make the real one narrower still.", "With spin–orbit coupling a gap in r²SCAN+rVV10 is usually too narrow, so it needn't be nearer the real one than the gap without.", "The ground state's values with spin–orbit coupling are our DFT code's without it, plus the changes that VASP finds in r²SCAN, since our DFT code can't add it with our PAW files that hold 4f electrons in the core."], "caution": "Some of these results are doubtful; see the notes after them.", "structure": {"cell": {"a": 6.65, "b": 12.701, "c": 6.438, "beta": 101.2}, "sites": [["Er", "4g", 0, 0.169, 0], ["I", "4i", 0.2222, 0, 0.277], ["Cl", "8j", 0.222, 0.3114, 0.2324]], "relaxed_in": "r²SCAN+rVV10", "starting_structure": "a calculated one, made by putting other elements into a structure from the Materials Project or the Crystallography Open Database and relaxing it with the learned potential PET-OMat"}, "values": {"refractive_index_at_long_wavelengths": 1.87, "electronic_permittivity": 3.5, "refractive_index_at_589_nm": 1.92, "refractive_index_at_589_nm_by_polarisation": {"at 38° from c": 1.85, "at 49° from a": 1.95, "along b": 1.96}, "birefringence_at_long_wavelengths": 0.094, "birefringence_at_589_nm": 0.111, "abbe_number": 26, "onset_of_direct_absorption_at_1_per_μm_eV": 4.8, "onset_above_band_gap_eV": 0.29, "onset_of_direct_absorption_at_10_per_μm_eV": 4.88, "direct_absorption_at_589_nm_per_μm": 0, "efficiency_of_an_ideal_solar_cell_0.5_μm_thick_by_direct_absorption_percent": 0.0}, "ground_state": {"method": "r²SCAN+rVV10", "program": "our DFT code", "energy_above_hull_meV_per_atom": 11, "magnetic_order_without_4f_moments": "none"}, "notes_on_the_results": {"notes": ["Every transition is moved up by 0.66 eV, which makes the least direct gap 4.71 eV, as in HSE06. The band gap in HSE06 is 4.51 eV, and without phonons nothing is absorbed between the two.", "The transition across r²SCAN+rVV10's least direct gap, at a point near k = (0.15, 1, −0.18), is weak: its Kane energy 2|p|²/m is 0.04 eV, as a mean over polarisations. The first transition at that point whose mean Kane energy is 1 eV or more lies 0.18 eV higher.", "Some polarisation reaches 1 per μm at 4.77 eV, and at 4.89 eV all of them do, a spread of 0.12 eV. The first polarisation lies at 25° from a and the last at 33° from a, 58° apart.", "Up to 12 eV, the mean ε₂, smoothed by 0.1 eV, has peaks of 3.4 at 5.9 eV, 4.7 at 7.6 eV, 5.6 at 8.7 eV and 4.0 at 10.7 eV.", "Spin–orbit coupling, which is left out, narrows the least direct gap by an estimated 0.20 eV, and may move the onsets by as much.", "The remaining notes are on the crystal's structure and ground state.", "The ground state's band edges weren't searched for again with spin–orbit coupling, so its gap with that may be too wide."]}, "run_times": {"this_property": ["Our DFT code, HSE06 single point with band energies (8 atoms, 3×3×3 k-mesh, bands at 7 k-points): 2.1 min on 16 vCPUs (Intel Xeon).", "Our DFT code, r²SCAN+rVV10 single point with independent-particle optics (8 atoms, 80 k-points, 99 bands, k·p interpolation between the k-points): 71 s on 4 vCPUs (Intel Xeon).", "Our DFT code, r²SCAN+rVV10 single point with independent-particle optics (8 atoms, 80 k-points, 1 k-point for the optics, 33 empty bands): 37 s on 4 vCPUs (Intel Xeon).", "Together these used 41 vCPU-minutes."]}}